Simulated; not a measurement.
{"formula": "Mg3Au12In", "space_group": "P4/mmm", "property": "Bader charges", "method": {"name": "r²SCAN, with Bader's analysis of the density", "program": "our DFT code", "known_error": "In our tests on over 100 crystals, our DFT code's and VASP's mean charges of an element differed by 0.01 e in the median, and by about 0.3 e at most, in perchlorates, where our DFT code's match a calculation with all the electrons."}, "notes": ["Sites are numbered by element in the order of the structure's list, and are given only where an element's atoms differ by 0.05 e or more.", "A Bader charge is not an oxidation state: in a salt it's usually smaller, and in an alloy it also counts how the atoms share the space.", "Our own script averages the atoms' charges, and gives any maximum of the density on a bond between two like atoms of a non-metal or metalloid to those atoms.", "Electrons between the atoms, as in an electride, count as an atom's unless the density has a maximum there.", "The values leave out spin–orbit coupling."], "structure": {"cell": {"a": 4.132, "c": 16.486}, "sites": [["Mg", "1a", 0, 0, 0], ["Mg", "2g", 0, 0, 0.2467], ["Au", "1c", 0.5, 0.5, 0], ["Au", "1d", 0.5, 0.5, 0.5], ["Au", "2h", 0.5, 0.5, 0.246], ["Au", "4i", 0, 0.5, 0.123], ["Au", "4i", 0, 0.5, 0.369], ["In", "1b", 0, 0, 0.5]], "relaxed_in": "r²SCAN", "starting_structure": "a calculated one from the Alexandria database"}, "values": {"mean_charges_e": {"Mg": 1.65, "Au": -0.49, "In": 0.89}, "charges_of_unlike_sites_e": {"Au1": -0.53, "Au2": -0.36, "Au3": -0.51, "Au4": -0.56, "Au5": -0.43}, "mean_basin_volumes_Å3": {"Mg": 5.6, "Au": 20.8, "In": 15.6}}, "ground_state": {"method": "r²SCAN", "program": "our DFT code", "energy_above_hull_meV_per_atom": 24, "magnetic_order": "none"}, "run_times": {"this_property": ["Our DFT code, r²SCAN single point with Bader charges (16 atoms, 768 k-points): 15 s on 16 vCPUs (AMD EPYC)."]}}